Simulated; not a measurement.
{"formula": "Ni5Ir4Ga4", "space_group": "I4/m", "property": "orbital make-up of the electronic states", "method": {"name": "r²SCAN, with Löwdin's projections of the states", "program": "our DFT code", "known_error": "In our tests on 61 crystals, our DFT code and VASP agreed within 0.05 eV on a centre and 1 point on a share nine times in ten, but another choice of orbitals often changes a share by 10 to 60% of itself, and typically moves a centre by 0.1 eV, or by 0.3 for an early metal's d and 0.7 for a metal's p."}, "notes": ["Our DFT code projects the states on free atoms' orbitals, made orthogonal by Löwdin's method, and our own script averages over energy, so counts and shares are approximate.", "A shell's centre is the mean energy of the middle 80% of its filled states, over all its element's atoms, and its marks are the means around their 10% and 90% points. Its count includes its share of the bonds, so a formally empty shell has one too.", "Energies are from the Fermi level, and states are counted down to −12 eV, or −17 for Ga 4s and Ga 4p. A shell may have gaps between its marks, so its centre is a mean and needn't be a level. Weight in a distant band can pull a mark far out, and the centre too.", "Densities of states are of both spins, and are converged to about 5%, except beside narrow peaks and in dips. Those at the Fermi level are averaged over about 0.1 eV, so beside a steep edge they take in its tail.", "The rest of the states lies in shells that aren't named, such as most elements' outer s, or in no orbital, as between the atoms. Most metals' empty p shells aren't projected on, so their neighbours' counts and shares take in part of that weight.", "These states are calculated without spin–orbit coupling, which would split Ir 5d."], "caution": "The crystal's structure or ground state is in some doubt; see the notes after the results.", "values": {"filled_shells": {"Ni 3d": {"electrons_per_atom": 8.8, "centre_eV": -1.94, "lower_mark_eV": -3.8, "upper_mark_eV": -0.7}, "Ir 5d": {"electrons_per_atom": 8.0, "centre_eV": -3.4, "lower_mark_eV": -6.1, "upper_mark_eV": -0.8}, "Ga 4s": {"electrons_per_atom": 1.1, "centre_eV": -7.75, "lower_mark_eV": -10.4, "upper_mark_eV": -3.1}, "Ga 4p": {"electrons_per_atom": 2.4, "centre_eV": -4.65, "lower_mark_eV": -8.5, "upper_mark_eV": -1.6}}, "states_at_the_fermi_level_per_eV_per_atom": 0.61, "mean_states_per_eV_per_atom_in_ranges_from_the_fermi_level": {"−1.5 to 0 eV": 1.38, "−0.3 to 0 eV": 0.67, "0 to 0.3 eV": 0.57, "0 to 1.5 eV": 0.46}, "shares_at_the_fermi_level_percent": {"Ni 3d": 50, "Ir 5d": 35, "Ga 4p": 7, "Ga 4s": 2, "the rest": 6}, "states_at_the_fermi_level_per_eV_per_atom_of_its_element": {"Ni 3d": 0.8, "Ir 5d": 0.7, "Ga 4s": 0.035, "Ga 4p": 0.13}}, "structure": {"cell": {"a": 9.32, "c": 3.797}, "sites": [["Ni", "2a", 0, 0, 0], ["Ni", "8h", 0.3171, 0.4577, 0], ["Ir", "8h", 0.0884, 0.6167, 0], ["Ga", "8h", 0.14, 0.221, 0]], "relaxed_in": "r²SCAN", "starting_structure": "a calculated one from the Alexandria database"}, "ground_state": {"method": "r²SCAN", "program": "our DFT code", "energy_above_hull_meV_per_atom": 49, "magnetic_order": "ferromagnetic"}, "notes_on_the_results": {"notes": ["Within 1.5 eV of the Fermi level the density of states, per eV and atom and averaged over about 0.1 eV, is highest (2.03) at −1.20 eV. Within 1.5 eV of the Fermi level it is lowest (0.24) at the upper end of that range.", "The remaining notes are on the crystal's structure and ground state.", "DFT often gives a metal weak moments that the real one lacks, so this one's may not be real."]}, "run_times": {"this_property": ["Our DFT code, r²SCAN single point with density of states (13 atoms, 10×10×10 k-mesh, 19×19×19 k-mesh for the density of states, spin-polarised): 9.3 min on 16 vCPUs (Intel Xeon)."]}}